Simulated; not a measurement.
{"formula": "Sr2AgIn6", "space_group": "P-3m1", "property": "optical response and colour of a metal", "method": {"name": "r²SCAN", "program": "dft", "known_error": "In our tests on 21 metals, its reflectance near 633 nm missed the measured one by 4 percentage points in the median, but by 19 to 28 in copper, TiN and AuAl₂, and in an earlier test by 38 in VN."}, "notes": ["The spectrum is that of independent particles, without local fields or spin–orbit coupling. The free electrons' damping isn't calculated, but taken as 0.1 eV. The transitions between bands are smeared by 0.1 eV, and their lifetimes, which would smooth peaks and dips, are left out.", "A reflectance is a flat surface's at normal incidence, and the colour is that of its mirror reflection in daylight. They and ε are means over polarisations. The film is free-standing and has that mean ε, and the sunlight is AM1.5G. The sphere is far smaller than the wavelength, and a value for a range is a mean over photon energy. The dip is the lowest clear local minimum from 390 to 750 nm, and its place is only rough.", "The lowest plasmon is taken as the first energy at which ε₁ rises through zero with an ε₂ under 2, or under 5 if that zero is sharp. The strongest peak of energy loss can lie far higher. Over 8 eV ε₁ often grazes zero, so the plasmon can be many eV wide, and another zero could have counted. Its energy hasn't been tested against measurement."], "structure": {"cell": {"a": 6.565, "c": 6.556}, "sites": [["Sr", "2d", "1/3", "2/3", 0.1419], ["Ag", "1a", 0, 0, 0], ["In", "6i", 0.1731, 0.8269, 0.6756]], "relaxed_in": "r²SCAN", "starting_structure": "a calculated one from the Alexandria database"}, "values": {"unscreened_plasma_energy_of_free_electrons_eV": 4.93, "least_unscreened_plasma_energy_over_polarisations_eV": 4.2, "polarisation_of_plasmon_and_onset": "across c", "lowest_plasmon_eV": 10.86, "interband_onset_eV": null, "reflectance_percent": {"450 nm": 60, "550 nm": 63, "633 nm": 67, "650 nm": 67}, "permittivity_at_633_nm": {"ε1": -12, "ε2": 14}, "dip_in_reflectance": {"wavelength_nm": 430, "reflectance_percent": 59}, "interband_ε2": {"0.5 eV": 101, "0.75 eV": 67, "1 eV": 47, "1.25 eV": 32, "1.5 eV": 23, "2 eV": 13, "3 eV": 12, "5 eV": 3.4}, "plasmonic_quality_−ε1/ε2_at_633_nm": 0.86, "colour_CIELAB": {"L*": 84, "a*": 0, "b*": 3, "C*": 3}, "sunlight_absorbed_by_an_opaque_piece_percent": 29, "daylight_through_a_10_nm_film_percent": 29, "width_of_hyperbolic_range_eV": 0.0, "absorption_of_a_small_sphere_in_water_um2_per_um3": {"400 to 700 nm": 17, "700 to 1350 nm": 3.8}, "mean_interband_ε2_from_800_to_2500_nm": 50}, "ground_state": {"method": "r²SCAN", "program": "dft", "energy_above_hull_meV_per_atom": 44, "magnetic_order": "none"}, "notes_on_the_results": {"notes": ["The free electrons' plasma energy is 4.93 eV (5.3 across c and 4.2 along c). The plasmon is given for light polarised across c, where the crystal conducts best. With the transitions between bands, the lowest plasmon lies at 10.86 eV, where that polarisation's ε₁ rises through zero and ε₂, with the free electrons' part, is 0.36.", "For light polarised across c, the ε₂ of the transitions between bands is already over 1 at 0.3 eV, the lowest energy that is looked at, so no onset is given. A clear window, in which it stays under 1 just above the plasmon, is looked for only where the plasmon lies under 5 eV.", "At 633 nm, by axis, ε is −18 + 15i across c and −0.77 + 13i along c. Depending on the polarisation, it reflects 76% across c and 48% along c, a contrast of 28 points.", "The absorption of a small sphere of it in water has no strong, clear peak between 0.5 and 5 eV, but rises to 149 μm² per μm³ by 5 eV. The sphere's plasmon needs ε₁ near −3.5 and a small ε₂.", "From 2.02 eV to 2.65 eV, ε₁ is negative for one polarisation and positive for another. But to count as hyperbolic it has to be larger in size than ε₂ in both, and no such range is 0.05 eV wide. Within that stretch it comes nearest at 2.20 eV, where ε is −13 + 12i across c and 2.3 + 15i along c."]}, "run_times": {"this_property": ["r²SCAN single point with independent-particle optics (9 atoms, 336 k-points, 138 bands, k·p interpolation between the k-points): 73 s on 4 vCPUs (AMD EPYC)."]}}